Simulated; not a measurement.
{"step": "Si• + H₂ → Si–H + H", "site": "a dangling bond on Si, backed by three O", "place": "4.3 Å into the amorphous SiO₂ from interface 2, Si(110) under SiO₂", "stack": "SiO₂ on Si(110)", "series": ["a molecule that passivates one dangling bond and frees an H atom (at H127, a dangling bond on Si, backed by three O) in a stack of SiO₂ on Si(110), by the molecule", "the step X• + H₂ → X–H + H (X is the site's own atom), at the dangling bonds in a stack of SiO₂ on Si(110)", "X• + H₂ → X–H + H (X is the site's own atom), at the dangling bond that H127 leaves in a stack of SiO₂ on Si(110), and in stacks of the same bonding, by the channel's share of Ge"], "model": "The clean cell has 231 atoms and is 10.9 × 11.5 Å in the plane. It repeats 19 Å of Si and 12 Å of amorphous SiO₂, with no vacuum. In the plane the Si has r²SCAN's lattice constant (a = 5.444 Å). The film is one small, fully bonded network of about 2.3 g/cm³, which stands in for the glass. The channel's atoms with one, two and three bonds to O number 10, 1 and 0 at interface 1, and 10, 0 and 0 at interface 2. The cell is one of 48 networks that were annealed by switching bonds under a model of springs, with six H atoms on chosen sorts of site. The learned potential PET-MAD relaxed the lowest, and r²SCAN chose among eight for a low energy, a clean gap, a small field in the channel and a usual density. The cell was aged until 47 anneals and pushes with PET-MAD proposed nothing that r²SCAN put 0.01 eV lower. r²SCAN then relaxed its atoms and its period. A real interface has many local structures, and this is only one.", "method": "Plane-wave PAW DFT in our DFT code, with waves that fade out about a cutoff of 510 eV and end at 561, the one k-point (¼, ¼, ¼) and 0.01 eV of Gaussian smearing. A model of springs sketched routes for this step, with its possible partners and the sides from which they meet. A learned potential followed those, and proposed 3 routes. The meta-GGA r²SCAN took a single point at each one's top, and relaxed the ends of each, with all atoms free in a fixed lattice. It ran a climbing-image nudged elastic band of five inner images on 3 of them, and the one with about the lowest top is given, with a preference for the named bonds and for low ends. The screened hybrid HSE06 then relaxed that route's ends and band again. The values in the double range-separated hybrid HISS and the long-range corrected hybrid LC-ωPBE are single points on HSE06's structures. The values in r²SCAN+rVV10 and the GGA RPBE are single points on r²SCAN's structures. The periodic images of each stage's fitted dipole are removed by this study's own model of layered dielectrics. Every functional's start, top and end were solved with a search for lower electronic states. This is one step at one site of one model, and another mechanism can be lower. The energies have no vibrations, tunnelling or temperature.", "known_errors": "Against 10 measured activation energies of H₂'s reaction with dangling bonds and of the H's loss, with zero-point terms, HSE06 was 0.35 eV off on average (16% of their size). That missed our marks, but beat predicting no change between like cases. The others' mean misses were: HISS 0.36 eV (17%), r²SCAN 0.39 eV (18%). At the Si and Ge of a channel, its barriers counted from H₂ in the gas were on average 0.33 eV too low (21%), and its energies to free an H atom 0.48 eV too high (18%). Some of the measured barriers count from H₂ dissolved in the oxide, which could move that first error by 0.1 eV (6%) either way. Those are all in Si, SiGe, SiC or SiO₂, and no other material's, passivant's or step's energy was checked. In 162 cases drawn at random, a wider search from another seed found a top over 0.1 eV lower in r²SCAN for 11, by up to 1.05 eV (65% of its barrier). In 124 cases, VASP's r²SCAN barrier on the same structures differed by 0.01 eV on average (0.9%). A site alone was relaxed once from the clean stack's structure, with no search for lower forms. ", "notes": ["In r²SCAN another route's start, with the reactants placed otherwise, lies 0.15 eV under this one's, so the barrier from there is that much higher.", "In r²SCAN another route's end, with the products placed otherwise, lies 0.07 eV under this one's, so the barrier from there is that much higher.", "In RPBE the top's final energy lies 0.04 eV under an end's, which stands for it."], "conventions": "The reaction energy is the end's less the start's. Each is this route's own local minimum, with the reactants or the products side by side, and their lowest form can lie well under it. Atoms keep their numbers in the clean stack, but for added ones and the site's own H, which follow those, and z runs across the layers. Each near atom is given in one periodic image, so a bond may cross the cell's edge. An IAO charge is an atom's charge in our DFT code's intrinsic atomic orbitals.", "bonds_in_HSE06": {"broken": ["H232–H233"], "formed": ["Si126–H232"]}, "barrier_eV": {"HSE06": 0.22, "HISS": 0.24, "LC-ωPBE": 0.27, "r²SCAN": 0.22, "r²SCAN+rVV10": 0.22, "RPBE": 0.28}, "reverse_barrier_eV": {"HSE06": 0.07, "HISS": 0.15, "LC-ωPBE": 0.17, "r²SCAN": 0.05, "r²SCAN+rVV10": 0.05, "RPBE": 0.0}, "reaction_energy_eV": {"HSE06": 0.15, "HISS": 0.09, "LC-ωPBE": 0.1, "r²SCAN": 0.18, "r²SCAN+rVV10": 0.17, "RPBE": 0.28}, "eV over the neutral dangling bond alone and H₂ in the gas": {"start": {"HSE06": 0.38, "HISS": 0.34, "LC-ωPBE": 0.39, "r²SCAN": 0.31, "r²SCAN+rVV10": 0.22, "RPBE": 0.65}, "top": {"HSE06": 0.59, "HISS": 0.58, "LC-ωPBE": 0.66, "r²SCAN": 0.53, "r²SCAN+rVV10": 0.44, "RPBE": 0.93}, "end": {"HSE06": 0.53, "HISS": 0.43, "LC-ωPBE": 0.49, "r²SCAN": 0.48, "r²SCAN+rVV10": 0.39, "RPBE": 0.93}}, "eV over the neutral passivated site alone and a free H atom": {"start": {"HSE06": 0.09, "HISS": 0.14, "LC-ωPBE": 0.14, "r²SCAN": -0.11, "r²SCAN+rVV10": -0.18, "RPBE": 0.12}, "top": {"HSE06": 0.31, "HISS": 0.38, "LC-ωPBE": 0.41, "r²SCAN": 0.11, "r²SCAN+rVV10": 0.05, "RPBE": 0.4}, "end": {"HSE06": 0.24, "HISS": 0.23, "LC-ωPBE": 0.24, "r²SCAN": 0.07, "r²SCAN+rVV10": 0.0, "RPBE": 0.4}}, "reaction_energy_between_the_separated_parts_eV": {"HSE06": 0.28, "HISS": 0.2, "LC-ωPBE": 0.25, "r²SCAN": 0.42, "r²SCAN+rVV10": 0.4, "RPBE": 0.53}, "agreement_of_the_functionals": {"spread_of_the_barrier": "0.06 eV, or 27% of HSE06's barrier", "all_give_the_reaction_energy_one_sign": true}, "paths": {"HSE06": {"distance_along_it_angstrom": [0.0, 0.21, 0.57, 0.85, 1.19, 1.53, 1.93], "uncorrected_energy_eV": [0.0, 0.0, 0.03, 0.1, 0.22, 0.17, 0.15], "lengths_angstrom": {"Si126–H232": [2.41, 2.33, 2.13, 1.92, 1.57, 1.48, 1.46], "H232–H233": [0.75, 0.75, 0.77, 0.8, 1.12, 1.55, 1.89]}}, "r²SCAN": {"distance_along_it_angstrom": [0.0, 0.27, 0.58, 0.91, 1.18, 1.52, 1.82], "uncorrected_energy_eV": [0.0, 0.01, 0.04, 0.13, 0.22, 0.18, 0.18], "lengths_angstrom": {"Si126–H232": [2.41, 2.28, 2.11, 1.86, 1.59, 1.48, 1.47], "H232–H233": [0.75, 0.76, 0.77, 0.82, 1.1, 1.54, 1.79]}}}, "hydrogen's_vibrations_in_r²SCAN": {"moving_atoms_with_all_others_held": ["H232", "H233"], "harmonic_modes_per_cm": {"start": [281, 327, 397, 446, 547, 4173], "top": ["886i", 367, 498, 888, 939, 1283], "end": [232, 423, 532, 797, 839, 2199], "H₂ in the gas": [4437]}, "zero_point_energy_to_add_eV": {"barrier": {"H": -0.136, "D": -0.096}, "top_over_H₂_in_the_gas": {"H": -0.03, "D": -0.02}, "reverse_barrier": {"H": -0.065, "D": -0.046}, "reaction_energy": {"H": -0.071, "D": -0.05}}}, "electrons_in_HSE06": {"gap of Si, eV": 1.13, "start": {"iao_charges": {"H232": 0.0, "H233": -0.03, "Si126": 1.42}, "hirshfeld_spins": {"Si126": 0.6}, "localised orbitals over the valence edge of Si": [{"eV": -0.52, "spin": "up", "filling": 1.0, "largest_shares": {"Si126": 0.43, "H232": 0.13, "O204": 0.08, "O172": 0.07}}]}, "top": {"iao_charges": {"H232": -0.14, "H233": -0.03, "Si126": 1.57}, "hirshfeld_spins": {"H233": 0.48, "Si126": 0.2, "H232": 0.09}, "localised orbitals over the valence edge of Si": [{"eV": -0.42, "spin": "up", "filling": 1.0, "largest_shares": {"H233": 0.47, "H232": 0.19, "Si126": 0.14}}]}, "end": {"iao_charges": {"H232": -0.17, "H233": 0.01, "Si126": 1.59}, "hirshfeld_spins": {"H233": 0.69}, "localised orbitals over the valence edge of Si": [{"eV": -2.23, "spin": "up", "filling": 1.0, "largest_shares": {"H233": 0.51, "H232": 0.08}}]}}, "ends_in_HSE06": {"start": [{"atom": "H232", "bonds_angstrom": {"H233": 0.749}}, {"atom": "H233", "bonds_angstrom": {"H232": 0.749}}, {"atom": "Si126", "bonds_angstrom": {"O208": 1.597, "O172": 1.617, "O204": 1.636}, "bond_angles_degrees": [106.3, 108.2, 110.4]}], "end": [{"atom": "H232", "bonds_angstrom": {"Si126": 1.464}}, {"atom": "H233", "bonds_angstrom": {}}, {"atom": "Si126", "bonds_angstrom": {"H232": 1.464, "O208": 1.594, "O172": 1.612, "O204": 1.628}, "bond_angles_degrees": [107.1, 108.1, 109.9, 110.0, 110.0, 111.5]}]}, "near_atoms_in_HSE06_angstrom": {"start": {"H233": [0.29, 0.35, -0.19], "H232": [-0.03, -0.26, 0.1], "O164": [1.09, 1.18, 1.98], "O206": [-1.78, 1.66, -0.74], "Si126": [-0.31, -2.33, 1.3], "O190": [1.96, -0.34, -2.02], "O180": [-0.49, 0.38, -2.77], "O194": [-0.05, -2.01, -1.95], "Si132": [0.61, -0.79, -2.75], "Si141": [-1.03, 1.78, -2.18], "O201": [3.0, 0.9, 0.05], "Si149": [2.39, 1.81, 1.25], "O204": [0.51, -3.27, 0.24], "O220": [0.25, 2.75, -1.96], "Si138": [3.11, 0.67, -1.56], "O172": [0.43, -2.32, 2.74], "O208": [-1.74, -2.99, 1.53], "Si139": [0.14, -3.46, -1.32], "O214": [1.97, 3.25, 0.64], "Si143": [1.87, -2.38, 3.41], "Si147": [-3.03, -3.93, 1.58]}, "top, those over 0.1 Å from the start": {"H233": [0.0, 0.0, 0.0], "H232": [-0.27, -0.89, 0.64], "O208": [-1.76, -2.91, 1.44]}, "end, those over 0.1 Å from the start": {"H233": [0.3, 0.47, -0.19], "H232": [-0.47, -0.93, 0.81]}}, "other_routes_in_r²SCAN": ["Its top lies 0.08 eV over the given one's.", "Its top lies 0.08 eV over the given one's."], "run_times": ["r²SCAN relaxation in our DFT code (231 atoms): 48 s on 16 vCPUs (AMD EPYC).", "r²SCAN single point with a search for lower states in our DFT code, 5 runs (230 to 232 atoms): 91 to 124 s each on 16 vCPUs (AMD EPYC).", "sketches of the reaction's routes from a model of springs: 3 s on 2 vCPUs (AMD EPYC).", "searches for saddles and their ends with a learned potential, and not DFT (232 atoms): 23 s on one shared H100.", "r²SCAN single point in our DFT code, 3 runs (232 atoms): 44 to 50 s each on 16 vCPUs (AMD EPYC).", "r²SCAN relaxation of a reaction's end in our DFT code, 7 runs (230 to 232 atoms): 73 to 125 s each on 16 vCPUs (AMD EPYC).", "r²SCAN elastic band in our DFT code, 3 runs (232 atoms): 1,252 to 1,611 s each on 16 vCPUs (AMD EPYC).", "HSE06 relaxation in our DFT code (231 atoms): 241 s on 16 vCPUs (AMD EPYC).", "HSE06 single point with a search for lower states in our DFT code, 2 runs (230 to 231 atoms): 28 to 36 s each on one H100.", "HSE06 relaxation of a reaction's end in our DFT code (232 atoms): 21 s on one H100.", "HSE06 relaxation of a reaction's end in our DFT code, 2 runs (230 to 232 atoms): 17 to 20 s each on one H200.", "HSE06 elastic band in our DFT code (232 atoms): 171 s on one H100.", "HSE06 single point with a search for lower states in our DFT code, 3 runs (232 atoms): 31 to 42 s each on one H200.", "HISS single point with a search for lower states in our DFT code, 4 runs (230 to 232 atoms): 44 to 46 s each on one H200.", "HISS single point with a search for lower states in our DFT code (231 atoms): 59 s on one H100.", "RPBE single point with a search for lower states in our DFT code, 5 runs (230 to 232 atoms): 56 to 109 s each on 16 vCPUs (AMD EPYC).", "r²SCAN+rVV10 single point with a search for lower states in our DFT code, 5 runs (230 to 232 atoms): 77 to 140 s each on 16 vCPUs (AMD EPYC).", "LC-ωPBE single point with a search for lower states in our DFT code, 3 runs (230 to 232 atoms): 61 to 64 s each on one H200.", "LC-ωPBE single point with a search for lower states in our DFT code, 2 runs (231 to 232 atoms): 64 to 69 s each on one H100.", "r²SCAN displacements of hydrogen in our DFT code, 3 runs (232 atoms): 427 to 466 s each on 16 vCPUs (AMD EPYC)."]}